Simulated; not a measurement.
{"formula": "Co13Ga9", "space_group": "C2/m", "property": "relaxed structure and formation energy", "method": {"name": "r²SCAN", "program": "dft", "known_error": "On magnetic metals in our tests, it missed measured formation enthalpies by 0.08 eV per atom and volumes by 2% on average. Its competing phases and elements may have used any of our builds. Put on one zero, their energies agreed within 0.13 meV per atom in nine of ten, but about one magnetic run in fifty ended in another state."}, "notes": ["DFT took every step of the relaxation. No distortion of lower symmetry was looked for, except any that an order of spins or orbitals brings, so the crystal may be unstable against one.", "The hull is built from a list of measured and predicted phases of these elements, in the same method. Most of those were relaxed by a learned potential and then loosely by DFT, which in a few left the potential's cell as it was.", "In our tests the cohesive energies of 22 transition metals missed by 0.4 eV per atom on average, and a compound carries its elements' errors in proportion.", "The states at the Fermi level are averaged over about 0.1 eV.", "A label such as Co1 counts that element's sites, in the structure's order.", "The formation energy is relative to ferromagnetic fcc Co (lower in r²SCAN than its usual form) and α-Ga.", "Our list of phases has no other structure of this formula, so none was compared.", "r²SCAN puts the magnetic metals Cr, Fe and Co too low in energy beside many of their compounds, so one that has been made can seem unstable, most of all where that element is among its competing phases. In our tests, the formation energies of CoSb, Co₂P, Zr₂Co, HfCo₂, FeGe, FeSi and Cr₃Si lay about 0.1 to 0.2 eV per atom above measured ones, but those of Pt's alloys with Cr or Fe (CrPt₃, FePt, FePt₃ and Fe₃Pt) lay about as far below.", "r²SCAN can give a metal moments that are too large, or that the real one lacks, and can choose the wrong order."], "caution": "Some of these results are doubtful; see the notes after them.", "values": {"formation_energy_eV_per_atom": -0.108, "energy_above_hull_meV_per_atom": 46, "cohesive_energy_eV_per_atom": 4.06, "band_gap_eV": 0.0, "states_at_fermi_level_per_eV_per_atom": 0.58, "unenhanced_sommerfeld_coefficient_mJ_per_K2_per_mol_of_atoms": 1.37, "density_g_per_cm3": 8.63, "volume_Å3_per_atom": 12.19, "magnetic_order": "ferromagnetic", "kind_of_order_is_decided_in_this_method": true, "net_moment_μB_per_formula_unit": 15.3, "dimensions_of_bonding": 3, "is_polar": false, "nearest_neighbours_Å": {"Co–Ga": 2.39, "Co–Co": 2.44}, "neighbours": {"Co1 and Co2": "6 Co at 2.44 to 2.48 Å and 6 Ga at 2.68 to 2.71 Å", "Co3": "6 Ga (2 at 2.42, 2 at 2.45 and 2 at 2.46 Å) and 6 Co (2 at 2.44, 2 at 2.74 and 2 at 2.80 Å) [distorted anticuboctahedron]", "Co4": "7 Ga at 2.42 to 2.71 Å and 6 Co (1 at 2.45, 1 at 2.71 and 4 at 2.78 Å)", "Co5": "6 Ga at 2.40 to 2.63 Å and 7 Co at 2.46 to 2.84 Å", "Co6": "6 Ga at 2.39 to 2.49 Å and 7 Co (2 at 2.47 to 2.48 and 5 at 2.78 to 2.87 Å)", "Ga1": "8 Co (4 at 2.42 and 4 at 2.43 Å) [cube]", "Ga2": "10 Co at 2.39 to 2.69 Å", "Ga3": "8 Co at 2.42 to 2.71 Å and 4 Ga (1 at 2.63, 2 at 2.85 and 1 at 2.93 Å)", "Ga4": "9 Co at 2.41 to 2.71 Å and 2 Ga at 2.85 and 2.91 Å"}, "lowest_mixture_of_other_formulas": [{"formula": "CoGa", "space_group": "Pm-3m", "share_of_atoms": 0.818, "formation_energy_eV_per_atom": -0.189, "structure_is_from": "the Materials Project"}, {"formula": "Co", "share_of_atoms": 0.182}], "energy_above_that_mixture_meV_per_atom": 46}, "structure": {"cell": {"a": 9.77, "b": 7.942, "c": 8.465, "beta": 125.25}, "sites": [["Co", "2a", 0, 0, 0], ["Co", "4f", 0.25, 0.25, 0.5], ["Co", "4h", 0, 0.2392, 0.5], ["Co", "4i", 0.2455, 0, 0.9891], ["Co", "4i", 0.2472, 0, 0.6705], ["Co", "8j", 0.0061, 0.2545, 0.8349], ["Ga", "2b", 0, 0.5, 0], ["Ga", "4i", 0.023, 0, 0.332], ["Ga", "4i", 0.4794, 0, 0.6407], ["Ga", "8j", 0.2463, 0.2294, 0.1778]], "relaxed_in": "r²SCAN", "before_relaxation": {"source": "a guess, made by putting other elements into another crystal's structure, and relaxing or resizing it with learned potentials", "space_group": "C2/m", "cell": {"a": 9.778, "b": 7.922, "c": 8.461, "beta": 124.88}, "sites": [["Co", "2a", 0, 0, 0], ["Co", "4f", 0.25, 0.25, 0.5], ["Co", "4h", 0, 0.2386, 0.5], ["Co", "4i", 0.2445, 0, 0.9905], ["Co", "4i", 0.2467, 0, 0.6676], ["Co", "8j", 0.007, 0.2541, 0.8346], ["Ga", "2b", 0, 0.5, 0], ["Ga", "4i", 0.02, 0, 0.3313], ["Ga", "4i", 0.484, 0, 0.6447], ["Ga", "8j", 0.2458, 0.2326, 0.1764]]}}, "notes_on_the_results": {"notes": ["Started from a learned potential's guess instead, DFT relaxes the crystal into another form, which isn't clearly lower.", "The relaxed crystal is itself among the listed phases, one built by analogy with a form of Ni₁₃Ga₉."]}, "run_times": {"relaxation_and_ground_state": ["The learned potential PET-OMat, first guess at the structure, which DFT may not use (22 atoms): 19 s on 4 vCPUs (AMD EPYC).", "r²SCAN single point, 2 runs (22 atoms, 36 k-points, spin-polarised): 38 to 48 s each on 4 vCPUs (AMD EPYC).", "r²SCAN single point, 69 runs: from 11 s (22 atoms, 144 k-points, light settings) to 2.2 min (44 atoms, 72 k-points, spin-polarised, light settings) on 16 vCPUs, summing to 55 min.", "r²SCAN relaxation, 10 runs (spin-polarised): from 23 s (22 atoms, 60 k-points, 4 steps) to 7.0 min (44 atoms, 180 k-points, 4 steps) on 16 vCPUs, summing to 26 min.", "r²SCAN single point with band energies (22 atoms, 360 k-points, bands at 242 k-points, spin-polarised): 2.4 min on 16 vCPUs (AMD EPYC).", "Together these used 22 vCPU-hours."]}}